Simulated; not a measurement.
{"formula": "CaSe2O6", "space_group": "P2_1/c", "property": "Bader charges", "method": {"name": "r²SCAN, with Bader's analysis of the density", "program": "our DFT code", "known_error": "In our tests on over 100 crystals, our DFT code's and VASP's mean charges of an element differed by 0.01 e in the median, and by about 0.3 e at most, in perchlorates, where our DFT code's match a calculation with all the electrons."}, "notes": ["Sites are numbered by element in the order of the structure's list, and are given only where an element's atoms differ by 0.05 e or more.", "A Bader charge is not an oxidation state: in a salt it's usually smaller, and in an alloy it also counts how the atoms share the space.", "Our own script averages the atoms' charges, and gives any maximum of the density on a bond between two like atoms of a non-metal or metalloid to those atoms.", "The remaining notes are on the crystal's structure and ground state.", "The gap in r²SCAN is typically 20 to 30% too narrow, by our tests."], "caution": "The crystal's structure or ground state is in some doubt; see the notes after the results.", "values": {"mean_charges_e": {"Ca": 1.68, "Se": 2.54, "O": -1.13}, "charges_of_unlike_sites_e": {"Se1": 2.96, "Se2": 2.12, "O1": -1.13, "O2": -1.1, "O3": -1.2, "O4": -1.12, "O5": -1.06, "O6": -1.15}, "mean_basin_volumes_Å3": {"Ca": 12.6, "Se": 12.1, "O": 17.4}}, "structure": {"cell": {"a": 6.96, "b": 12.672, "c": 8.424, "beta": 125.75}, "sites": [["Ca", "4e", 0.1111, 0.0878, 0.2166], ["Se", "4e", 0.2293, 0.1403, 0.859], ["Se", "4e", 0.3937, 0.6685, 0.7612], ["O", "4e", 0.0358, 0.2296, 0.7126], ["O", "4e", 0.1513, 0.0227, 0.7669], ["O", "4e", 0.1879, 0.5766, 0.6288], ["O", "4e", 0.3036, 0.1511, 0.0812], ["O", "4e", 0.498, 0.1728, 0.9025], ["O", "4e", 0.3965, 0.1051, 0.5437]], "relaxed_in": "r²SCAN", "starting_structure": "a calculated one from the Materials Project"}, "ground_state": {"method": "r²SCAN", "program": "our DFT code", "energy_above_hull_meV_per_atom": 51, "magnetic_order": "none"}, "notes_on_the_results": {"notes": ["The basins leave out 7% of the cell, where the density is under 0.001 electrons per bohr³.", "The remaining notes are on the crystal's structure and ground state.", "The crystal's relaxation moved far from the starting structure."]}, "run_times": {"this_property": ["Our DFT code, r²SCAN single point with Bader charges (36 atoms, 90 k-points): 28 s on 16 vCPUs (AMD EPYC)."]}}